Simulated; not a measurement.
{"material": "amorphous SiO₂/largely crystalline HfO₂ with an oxide layer of 75% Li and 25% Sr", "family": "dipole layers between amorphous silica and largely crystalline hafnia", "design": {"dopant": "Sr", "codopant": "Li", "share": 75}, "added_cations_1e14_per_cm2": {"Li": 5.44, "Sr": 1.81}, "method": "Learned potentials made this structure. NEP89 quenched the two films, and PET-MAD relaxed them, and then, with every mass set to 25 u, melted the middle of the stack at 5000 K, held it at 3200 K for 4.5 ps, cooled it to 1400 K in 9 ps and then to 100 K, and relaxed it. r²SCAN at 500 eV (PAW, Γ point, dipole correction) then relaxed it for up to 12 steps, towards 0.12 eV/Å. Atoms tagged 0 stayed where the potentials put them, and those tagged 2 moved as one body. The undoped stacks' and crystalline oxides' values were calculated beforehand in the DFT code, with the same PAW files. A threshold shift is the vacuum step of a blank, which is the same stack with a layer of HfO₂, less this stack's.", "check_against_measurements": "This method missed its check: for six elements, differences between mean shifts were 0.32 V off, where 0.25 was allowed and predicting no change gives 0.44. That supports a large change's direction, and not its size. The other quantities are unchecked. No measured shift was compared for Li. Measured with Sr alone, in other stacks: the most negative of five caps of unknown dose (Kirsch et al., Applied Physics Letters, 2008), whose shifts were 0.25 to 0.6 V in size (Sivasubramani et al., VLSI Symposium 2007).", "limits": "There is no silicon channel, gate metal or fixed charge, and the layer was put at the interface by hand. The potentials have no explicit long-range electrostatics. PET-MAD's energies favour large dipoles more than r²SCAN's do, so it probably exaggerates differences between layers. The slab's free faces can set its gap. The melt's height is fixed by an assumed volume for each oxide, which the added thickness mostly repeats.", "note": "This is one small glass. Its step scatters from glass to glass by 0.6 to 1.2 V, depending on the layer, so only the mean of many is a prediction. A state's shares are as the DFT code divides it among the atoms, and another division would give other shares.", "zero_of_the_shifts": "The blank only adds HfO₂ to HfO₂, which should shift nothing, yet its vacuum step lies 0.26 ± 0.05 V from that of the stack with no layer, for an unknown cause. So the zero of these shifts is unsure by about that much, and those from the blank were mostly more negative than the measured ones.", "threshold_shift_of_all_cells_V": {"mean": -1.035, "standard_error": 0.076, "cells": 128, "mean_from_the_stack_with_no_layer": -0.77}, "r2SCAN": {"vacuum_step_hafnia_less_silica_eV": -0.029, "slab_gap_eV": 4.048, "highest_filled_state_shares": {"O": 0.94, "Si": 0.0, "Hf": 0.06, "Li": 0.0, "Sr": 0.0}, "lowest_empty_state_shares": {"O": 0.61, "Si": 0.13, "Hf": 0.18, "Li": 0.06, "Sr": 0.03}, "threshold_shift_V": -1.399, "largest_force_left_eV_per_angstrom": 0.096, "dopants": {"Li": {"effective_coordination_number": 3.14, "oxygen_bond_angstrom": 1.953, "share_of_its_oxygens_on_Si": 0.5, "share_of_its_oxygens_on_Hf": 0.75}, "Sr": {"effective_coordination_number": 5.74, "oxygen_bond_angstrom": 2.521, "share_of_its_oxygens_on_Si": 0.82, "share_of_its_oxygens_on_Hf": 0.64}}, "Si_O_Si_bridges": 41, "oxygens_on_one_Si": 14, "O_O_bonds": 0}, "structure_from_the_learned_potentials": {"cell_angstrom": [10.5, 10.5, 28.0], "elements": "O Si Si Si O O O Si O O O Si Si O Si O Si Si Si O Si O O Si O O O Si Si O O O O O Si O O Si O O Si O O O O Si O O Si O O O O Si O Si O O O Si Si O O Si O O O O O O O O O O O O O O O Hf O O O Hf O O O Hf O O Hf O Hf O O O O Hf O O O Hf O O Hf O O Hf Hf Hf O O O Hf O Hf O O O O O Hf Hf Hf Hf O O O Hf Hf O O Hf O O O Hf Hf Hf O Hf O O O Li Li Li Li Sr Li O Li O Sr O O O", "tags": "0011110000011011100100011010011000111010011111001101010011111000110111101221211111121212122121112112222112212112212122121212211112221222112122211111111111111", "positions_angstrom": [[3.377, 3.662, 5.928], [4.443, 4.417, 6.911], [7.244, 6.664, 9.024], [2.833, 1.666, 13.758], [8.833, 3.618, 14.496], [6.659, 9.916, 9.294], [4.053, 10.207, 8.376], [3.452, 9.07, 7.373], [10.32, 10.194, 5.741], [0.429, 7.787, 7.024], [9.6, 4.135, 7.239], [4.663, 10.164, 12.554], [5.221, 0.136, 9.431], [0.727, 4.237, 5.284], [6.234, 6.077, 16.584], [7.342, 5.287, 15.728], [0.514, 7.27, 11.423], [1.226, 7.245, 8.373], [0.24, 4.218, 8.358], [4.936, 5.893, 12.167], [5.361, 7.169, 6.856], [0.87, 9.965, 8.196], [9.397, 2.346, 5.25], [8.748, 8.847, 12.953], [0.745, 1.417, 10.017], [4.699, 8.564, 6.469], [9.89, 3.912, 9.662], [9.644, 3.925, 5.652], [10.428, 0.563, 8.871], [4.78, 10.362, 10.954], [9.19, 10.364, 9.621], [4.219, 6.012, 6.789], [7.773, 5.666, 7.883], [6.551, 6.678, 5.864], [1.755, 2.258, 10.967], [5.439, 1.724, 9.133], [10.06, 5.912, 11.429], [0.819, 9.331, 6.696], [1.386, 3.859, 11.2], [2.749, 7.837, 8.211], [1.814, 3.294, 6.13], [10.248, 8.456, 12.342], [3.698, 8.994, 12.961], [0.315, 9.665, 16.022], [4.848, 5.477, 15.885], [6.056, 5.032, 11.464], [6.019, 4.172, 6.519], [0.948, 5.666, 8.469], [8.002, 9.346, 9.991], [8.276, 7.859, 9.385], [9.992, 1.498, 7.618], [8.748, 10.063, 14.109], [1.41, 1.772, 5.72], [4.522, 2.956, 9.622], [2.364, 9.515, 6.245], [7.235, 5.285, 6.374], [7.88, 9.166, 11.608], [3.204, 2.302, 10.278], [0.722, 7.747, 9.871], [10.32, 4.351, 11.151], [8.201, 3.299, 13.039], [4.112, 3.984, 8.436], [5.928, 7.349, 8.384], [10.37, 1.303, 6.036], [6.917, 5.813, 10.348], [6.038, 9.866, 13.388], [1.483, 3.366, 7.728], [4.278, 1.192, 13.111], [5.336, 3.684, 10.836], [1.818, 6.918, 12.241], [7.096, 4.43, 12.58], [8.346, 4.826, 5.257], [0.313, 1.968, 16.654], [3.364, 5.337, 20.932], [10.363, 0.086, 20.929], [8.514, 1.422, 18.952], [6.862, 7.864, 20.742], [3.108, 3.096, 14.477], [1.813, 1.654, 12.471], [3.094, 6.226, 17.228], [3.504, 7.747, 15.805], [1.539, 1.314, 18.938], [2.917, 9.741, 17.698], [10.364, 3.863, 22.318], [5.716, 0.165, 16.238], [8.612, 2.569, 22.689], [4.333, 7.437, 18.296], [1.613, 1.199, 21.212], [3.23, 2.03, 16.875], [5.112, 7.821, 22.697], [3.364, 3.861, 22.314], [5.97, 2.68, 14.761], [5.115, 1.198, 21.212], [6.22, 2.923, 17.264], [9.7, 6.877, 16.375], [7.488, 1.864, 12.909], [3.362, 2.61, 20.728], [6.837, 0.815, 14.586], [4.957, 1.51, 19.074], [1.617, 5.009, 22.749], [3.363, 0.083, 20.926], [8.613, 6.455, 21.229], [1.612, 2.569, 22.682], [3.834, 4.389, 17.808], [0.009, 5.814, 17.95], [8.614, 10.266, 22.746], [10.364, 5.339, 20.936], [7.233, 7.818, 18.614], [10.362, 9.118, 22.324], [1.737, 0.503, 16.763], [8.371, 9.149, 17.615], [5.113, 2.568, 22.684], [10.356, 2.614, 20.731], [7.929, 3.426, 16.314], [5.114, 5.008, 22.747], [9.102, 8.664, 15.919], [10.354, 7.865, 20.743], [8.61, 7.822, 22.704], [6.498, 5.969, 18.149], [6.862, 2.612, 20.729], [9.301, 4.055, 17.645], [8.613, 1.202, 21.214], [6.613, 0.94, 18.094], [5.115, 6.45, 21.225], [6.865, 3.861, 22.317], [6.376, 7.71, 16.327], [6.002, 9.516, 18.539], [8.869, 6.679, 19.068], [4.629, 8.998, 17.057], [3.363, 9.117, 22.321], [6.865, 5.337, 20.934], [1.614, 10.264, 22.743], [10.29, 2.467, 18.576], [5.112, 10.264, 22.744], [1.61, 7.822, 22.696], [8.615, 5.01, 22.75], [4.57, 3.358, 16.019], [3.071, 2.818, 18.739], [6.863, 9.116, 22.323], [1.255, 3.903, 18.671], [1.613, 6.451, 21.226], [6.864, 0.084, 20.929], [3.361, 7.862, 20.74], [8.083, 1.366, 16.1], [8.815, 5.928, 14.754], [9.801, 0.984, 15.313], [1.318, 3.626, 15.948], [5.607, 2.676, 12.785], [5.419, 7.446, 13.905], [2.748, 8.412, 19.108], [1.409, 5.462, 16.417], [3.112, 5.741, 11.907], [2.267, 0.546, 14.782], [1.804, 8.464, 14.166], [8.314, 7.654, 13.979], [9.489, 3.371, 12.082], [1.663, 6.684, 18.773]]}, "structure_after_r2SCAN": {"cell_angstrom": [10.5, 10.5, 28.0], "elements": "O Si Si Si O O O Si O O O Si Si O Si O Si Si Si O Si O O Si O O O Si Si O O O O O Si O O Si O O Si O O O O Si O O Si O O O O Si O Si O O O Si Si O O Si O O O O O O O O O O O O O O O Hf O O O Hf O O O Hf O O Hf O Hf O O O O Hf O O O Hf O O Hf O O Hf Hf Hf O O O Hf O Hf O O O O O Hf Hf Hf Hf O O O Hf Hf O O Hf O O O Hf Hf Hf O Hf O O O Li Li Li Li Sr Li O Li O Sr O O O", "tags": "0011110000011011100100011010011000111010011111001101010011111000110111101221211111121212122121112112222112212112212122121212211112221222112122211111111111111", "positions_angstrom": [[3.377, 3.662, 5.928], [4.443, 4.417, 6.911], [7.248, 6.674, 9.018], [2.772, 1.587, 13.705], [8.701, 3.58, 14.457], [6.68, 9.939, 9.155], [4.053, 10.207, 8.376], [3.452, 9.07, 7.373], [10.32, 10.194, 5.741], [0.429, 7.787, 7.024], [9.6, 4.135, 7.239], [4.612, 10.122, 12.467], [5.255, 0.155, 9.37], [0.727, 4.237, 5.284], [5.956, 6.047, 16.452], [7.074, 5.272, 15.59], [0.406, 7.228, 11.39], [1.226, 7.245, 8.373], [0.24, 4.218, 8.358], [4.827, 5.818, 12.087], [5.361, 7.169, 6.856], [0.87, 9.965, 8.196], [9.397, 2.346, 5.25], [8.574, 8.824, 12.877], [0.76, 1.422, 9.98], [4.699, 8.564, 6.469], [9.9, 3.851, 9.645], [9.644, 3.925, 5.652], [10.428, 0.563, 8.871], [4.855, 10.413, 10.902], [9.192, 10.372, 9.616], [4.219, 6.012, 6.789], [7.773, 5.666, 7.883], [6.551, 6.678, 5.864], [1.756, 2.244, 10.947], [5.434, 1.736, 9.049], [9.983, 5.852, 11.364], [0.819, 9.331, 6.696], [1.343, 3.822, 11.243], [2.749, 7.837, 8.211], [1.814, 3.294, 6.13], [10.082, 8.396, 12.268], [3.56, 8.999, 12.762], [0.118, 9.654, 15.915], [4.569, 5.453, 15.757], [6.026, 5.03, 11.428], [6.019, 4.172, 6.519], [0.948, 5.666, 8.469], [7.983, 9.36, 9.919], [8.288, 7.872, 9.331], [9.992, 1.498, 7.618], [8.602, 10.028, 14.019], [1.41, 1.772, 5.72], [4.535, 2.948, 9.602], [2.364, 9.515, 6.245], [7.235, 5.285, 6.374], [7.758, 9.193, 11.513], [3.215, 2.332, 10.287], [0.684, 7.736, 9.854], [10.267, 4.286, 11.151], [8.099, 3.262, 12.994], [4.112, 3.984, 8.436], [5.928, 7.349, 8.384], [10.37, 1.303, 6.036], [6.887, 5.863, 10.351], [5.933, 9.754, 13.347], [1.483, 3.366, 7.728], [4.259, 1.132, 13.109], [5.396, 3.65, 10.784], [1.698, 6.886, 12.229], [7.071, 4.467, 12.545], [8.346, 4.826, 5.257], [0.05, 1.941, 16.52], [3.042, 5.309, 20.794], [10.04, 0.058, 20.79], [8.212, 1.393, 18.823], [6.54, 7.836, 20.603], [2.977, 3.054, 14.339], [1.798, 1.531, 12.391], [2.799, 6.216, 17.084], [3.24, 7.742, 15.667], [1.242, 1.297, 18.799], [2.66, 9.722, 17.603], [10.041, 3.835, 22.179], [5.392, 0.207, 16.126], [8.29, 2.542, 22.551], [4.056, 7.42, 18.168], [1.291, 1.172, 21.073], [2.948, 2.059, 16.772], [4.79, 7.794, 22.559], [3.042, 3.834, 22.176], [5.803, 2.737, 14.703], [4.793, 1.171, 21.073], [5.944, 2.919, 17.192], [9.483, 6.814, 16.228], [7.313, 1.867, 12.855], [3.04, 2.583, 20.59], [6.564, 0.819, 14.528], [4.629, 1.484, 18.949], [1.295, 4.982, 22.61], [3.041, 0.056, 20.787], [8.291, 6.427, 21.09], [1.29, 2.541, 22.544], [3.555, 4.4, 17.712], [-0.267, 5.758, 17.838], [8.291, 10.238, 22.607], [10.042, 5.311, 20.798], [6.951, 7.774, 18.474], [10.04, 9.091, 22.186], [1.504, 0.506, 16.687], [8.118, 9.055, 17.444], [4.791, 2.54, 22.545], [10.034, 2.587, 20.592], [7.638, 3.413, 16.199], [4.792, 4.98, 22.609], [8.929, 8.618, 15.792], [10.032, 7.838, 20.604], [8.288, 7.795, 22.565], [6.209, 5.924, 18.013], [6.54, 2.584, 20.591], [9.0, 4.017, 17.541], [8.29, 1.174, 21.076], [6.296, 0.95, 18.016], [4.793, 6.423, 21.087], [6.542, 3.834, 22.178], [6.078, 7.675, 16.197], [5.753, 9.498, 18.389], [8.572, 6.632, 18.923], [4.36, 8.984, 16.94], [3.041, 9.09, 22.182], [6.543, 5.31, 20.795], [1.292, 10.237, 22.604], [9.984, 2.43, 18.445], [4.79, 10.236, 22.605], [1.288, 7.795, 22.557], [8.293, 4.982, 22.611], [4.326, 3.356, 15.956], [2.745, 2.852, 18.628], [6.541, 9.089, 22.185], [0.931, 3.895, 18.581], [1.291, 6.424, 21.087], [6.542, 0.056, 20.79], [3.039, 7.834, 20.602], [7.816, 1.342, 16.0], [8.588, 5.904, 14.656], [9.53, 0.931, 15.254], [0.96, 3.586, 15.725], [5.48, 2.719, 12.746], [5.203, 7.402, 13.819], [2.458, 8.383, 18.971], [1.152, 5.372, 16.302], [2.985, 5.687, 11.86], [2.189, 0.486, 14.726], [1.642, 8.556, 14.035], [8.1, 7.616, 13.855], [9.408, 3.301, 12.05], [1.372, 6.672, 18.615]]}, "run_times": ["melt and quench of 2 cells with the learned potential PET-MAD, 64 runs (157 atoms): 3,216 to 5,076 s each on 4 vCPUs (AMD EPYC).", "r²SCAN relaxation, 128 runs (157 atoms): 80 to 782 s each on 16 vCPUs (AMD EPYC, Intel Xeon).", "HSE06 single point, 4 runs (157 atoms): 375 to 654 s each on 16 vCPUs (AMD EPYC)."]}